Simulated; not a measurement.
{"formula": "CrSn3Br2Cl6", "space_group": "C2/m", "property": "magnetic ground state among collinear orders", "method": {"name": "r²SCAN+U+rVV10 (U = 1 eV on Cr)", "program": "dft", "known_error": "On oxides and halides with a U in our tests, it told rightly whether a magnet has a net moment or is an antiferromagnet in 158 of 184, missed measured ordered moments by 0.3 μB on average, and gave an order to 10 of 11 that really have none. Its competing phases and elements may have used any of our builds. Put on one zero, their energies agreed within 0.13 meV per atom in nine of ten, but about one magnetic run in fifty ended in another state."}, "notes": ["The moments are spins alone, and a site's is that within a sphere whose radius is about 0.4 of its atom's shortest bond.", "The values with spin–orbit coupling rest on a further run, with no atom moved and the spins started along c. All the others leave it out.", "In our tests on five chlorides and bromides, the gap in r²SCAN with a U was up to 1.5 eV too narrow."], "caution": "Some of these results are doubtful; see the notes after them.", "structure": {"cell": {"a": 14.078, "b": 7.973, "c": 6.206, "beta": 93.27}, "sites": [["Cr", "2a", 0, 0, 0], ["Sn", "2d", 0, 0.5, 0.5], ["Sn", "4e", 0.25, 0.25, 0], ["Br", "4i", 0.3136, 0, 0.6893], ["Cl", "4i", 0.1446, 0, 0.2245], ["Cl", "8j", 0.072, 0.2357, 0.769]], "relaxed_in": "r²SCAN+U+rVV10 (U = 1 eV on Cr)", "starting_structure": "a calculated one from the Alexandria database"}, "values": {"magnetic_order": "antiferromagnetic", "kind_of_order_is_decided_in_this_method": true, "net_moment_μB_per_formula_unit": 0.0, "site_moments_μB": {"Cr": [3.45, -3.45]}, "with_spin_orbit": {"sizes_of_spin_moments_μB": {"Cr": 3.45}}, "without_it_on_the_same_k_points": {"sizes_of_spin_moments_μB": {"Cr": 3.45}}, "list_of_orders": [{"order": "the ground state's order (spins opposed in all of the Cr–Cr pairs at 6.21 Å, all at 7.97 Å and half at 8.09 Å)", "energy_meV_per_magnetic_atom": -0.7}, {"order": "spins opposed in all of the Cr–Cr pairs at 6.21 Å, none at 7.97 Å and all at 8.09 Å", "energy_meV_per_magnetic_atom": -0.6}, {"order": "spins opposed in none of the Cr–Cr pairs at 6.21 Å, none at 7.97 Å and all at 8.09 Å", "energy_meV_per_magnetic_atom": -0.3}, {"order": "spins opposed in all of the Cr–Cr pairs at 6.21 Å, none at 7.97 Å and none at 8.09 Å", "energy_meV_per_magnetic_atom": -0.2}, {"order": "parallel spins", "energy_meV_per_magnetic_atom": 0}]}, "ground_state": {"method": "r²SCAN+U+rVV10", "program": "dft", "energy_above_hull_meV_per_atom": 89}, "notes_on_the_results": {"notes": ["By their coarse meshes of k-points, the list's energies can be several meV off.", "Spins are opposed in all of the Cr–Cr pairs at 6.21 Å and in all at 7.97 Å. The spins form alternating (1 1 −1) layers, 4.7 Å apart. With its spins parallel, the net moment is 4.00 μB per formula unit, which counts the spin outside the spheres too.", "This is the lowest state found from six collinear starts. The list's distances and energies, per Cr, are from rougher runs with fewer k-points, on the structure relaxed from parallel spins. With the full k-points, and relaxed only where that promised a gain, this state lies 0.7 meV per Cr below parallel spins. Relaxing this order promised next to no gain, so its structure is the one to which the parallel start relaxed. The list leaves out further states, from +0.3 up.", "The electrons with a U may settle in several states, and this is the lowest that a search found in this cell."]}}